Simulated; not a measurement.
{"formula": "Ba2PtO3", "space_group": "Immm", "property": "large polarons", "method": {"name": "r²SCAN, by Fröhlich's model and Feynman's solution of it, from the band masses, the Born charges and the vibrations at Γ", "program": "dft", "known_error": "In our tests on six simple semiconductors and halides, the electrons' coupling lay within 20% of the value that follows from measurements in five (listed by Devreese, arXiv:cond-mat/0004497) and was half of it in CuCl (whose measured phonon we took from memory), and holes, edges of d or f bands and compounds of Pb, Bi or Po weren't tested."}, "notes": ["Spin–orbit coupling is left out. Where an edge is made of the levels of Pt, other than s levels, it can change that carrier's mass severalfold, and the other values change with the mass.", "Masses are in electron masses, at the polar phonons' energy from each band edge, and α is the Fröhlich coupling. The model leaves out short-range forces, which can trap a carrier whatever its α.", "Here k is in the reciprocal vectors of the cell that is given."], "caution": "Some of these results are doubtful; see the notes after them.", "values": {"electron_frohlich_coupling": null, "electron_polaron_binding_meV": null, "electron_polaron_mass_m_e": null, "hole_frohlich_coupling": null, "hole_polaron_binding_meV": null, "hole_polaron_mass_m_e": null, "mean_longitudinal_polar_phonon_meV": null}, "structure": {"cell": {"a": 3.903, "b": 4.079, "c": 13.294}, "sites": [["Ba", "4i", 0, 0, 0.3548], ["Pt", "2a", 0, 0, 0], ["O", "2d", 0.5, 0, 0.5], ["O", "4i", 0, 0, 0.1554]], "relaxed_in": "r²SCAN", "starting_structure": "a calculated one, made by putting other elements into a structure from the Materials Project or the Crystallography Open Database and relaxing it with the learned potential PET-OMat"}, "ground_state": {"method": "r²SCAN", "program": "dft", "energy_above_hull_meV_per_atom": 0, "magnetic_order": "none"}, "notes_on_the_results": {"notes": ["A vibration at Γ is imaginary, at 144i cm⁻¹, so the crystal would distort. That vibration's kinetic energy is 68% O and 25% Pt.", "ε∞ is 5.31. What follows is for the undistorted crystal, and leaves out any vibration that stays imaginary with the long wave's own field. By the others, 1/ε∞ − 1/ε₀, as a mean over directions, is 0.126. The longitudinal polar modes that screen most lie between 21 and 79 meV. One mean stands for them only roughly. Of all this, only ε∞ counts as a value.", "Electrons, at the zone-boundary point k = (0, 0, 1): the conductivity mass is 0.40, and α uses ⟨√m⟩² = 0.77. Summed over the polar modes, α is 2.09, and with a mean phonon of 42 meV the length √(ħ/2mω) is 10.9 Å. The polaron is bound by 90.2 meV, and its mass is 0.91. With the band's anisotropy, the coupling is taken to add to the polaron's mass as α = 3.66 would in a round band. By direction and band, the masses run from about 0.14 to 4.4 or more, so one mass stands for them only roughly. None of these numbers for the electrons counts as a value, since the crystal would distort.", "Holes, at the zone-boundary point k = (0.5, 0.5, 0): the conductivity mass is 1.3, and α uses ⟨√m⟩² = 2.3. Summed over the polar modes, α is 3.55, and with a mean phonon of 43 meV the length √(ħ/2mω) is 6.2 Å. The polaron is bound by 161 meV, and its mass is 3.8. With the band's anisotropy, the coupling is taken to add to the polaron's mass as α = 4.32 would in a round band. By direction and band, the masses run from about 0.80 to 28 or more, so one mass stands for them only roughly. None of these numbers for the holes counts as a value, since the crystal would distort.", "With so narrow a calculated gap, ε∞ and a light band's mass can be far off, and the polarons' values with them.", "The remaining notes are on the crystal's structure and ground state.", "In r²SCAN, a gap as narrow as this crystal's is often half the real one, or less."]}, "run_times": {"this_property": ["r²SCAN DFPT Γ-point phonons, permittivity and Born charges with their ground state (6 atoms, 240 k-points, further k-points of its own for the field's response): 22 s on 16 vCPUs (AMD EPYC).", "r²SCAN single point with band energies, 2 runs (6 atoms, 240 k-points): 7 s (bands at 91 k-points) and 8 s (bands at 56 k-points) on 4 vCPUs (AMD EPYC).", "Together these used 6.9 vCPU-minutes."]}}